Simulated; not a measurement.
{"title": "The resistivity that dilute P adds to TaSi2", "method": "Plane-wave PAW DFT in our DFT code, at 570 eV with a Fermi–Dirac smearing of 0.1 eV. In a small cell of 72 sites, r²SCAN relaxed each defect from one or more shaken starts with no symmetry, and the lowest end was searched for lower electronic and magnetic states in each functional but LAK, which is run without spin, and only where r²SCAN finds no moment. A moment that gains under 0.01 eV is dropped. That form, and up to two within 0.2 eV of it, were then relaxed with their symmetry held in a large cell of 243 sites at the crystal's own lattice, which chose between them. The resistivity is that of a lone defect in the infinite metal, to all orders in the large cell's self-consistent potential (on 3×3×3 k-points), and is averaged over its equivalent sites and orientations. One at.% is one defect for each 100 of the crystal's atoms. PBEsol, RPBE and LAK take the same structure, scaled to their own volume of the crystal. It's the cold, dilute limit, with no phonons, clusters or Kondo effect, and with no spin–orbit coupling unless that is named.", "our tests": "In our r²SCAN tests on about ten symmetric defects in six good metals, a denser mesh or a smearing of 0.04 eV changed the resistivity by at most 2%, and a cell of half the size by at most 4% (or 5% for one very weak scatterer). On 28 impurities' places, about twice as many fresh starts of the same kinds found nothing lower by more than about 0.01 eV, but other kinds of start often did. The functionals' spread is no bound on the error. Every guest between the sites also had a separate search, which began with it in a host atom's place. That found a lower form for about one in twelve, all in compounds, and their records give that form or tell of it. About half of all the guests between the sites also had a wider search in VASP, which led to a form lower than ours for about 4% of them, so some of the rest probably have one too. Where H, B, C, N, O, F, P, S, Cl or Ar stands for a host atom, it was also searched from farther off that site. That found a lower form or pair at about one site in five, as their records say. Other guests had that search only in a few roomy hosts. About 600 of the searched sites also had a wider search in VASP, which led to a still lower form or pair at about 4% of them, so some of the rest probably have one too.", "lab check": "This method passed its lab check on elemental metals. The main method differed from the measured residual resistivities of 67 solutes and vacancies, in 12 elemental metals, by 30% on average, where our limit for passing is 35%. The 6 vacancies were off by a factor of 1.6 on average (5 too high), and the 12 solutes in cobalt by a factor of 1.6 on average (11 too low). The worst was a magnetic solute, too low by a factor of 4.9 in r²SCAN, but within a quarter in three other functionals. The main method differed from 6 less certain values, among them Ru's only two, by a factor of 2.3 on average. We found no measurement for Rh, Ir or a compound.", "host": {"formula": "TaSi2", "structure": "C40", "space group": "P6_222 (180)", "a, b and c in r²SCAN, Å": [4.776, 4.776, 6.56]}, "defects": [{"defect": "P between the sites", "the added resistivity in the dilute limit, in µΩ·cm per at.%, as a mean over directions": {"r²SCAN": 60.2, "PBEsol": 60.8, "RPBE": 60.0, "LAK": 58.4}, "the methods' range, as % of their mean": 4, "that resistivity along each axis, in r²SCAN": {"a": 73.0, "c": 34.7}, "that resistivity from the small cell, in r²SCAN": {"relaxed": 62.3, "relaxed, with spin–orbit coupling": 66.0}, "the relaxed defect, in r²SCAN": {"nearest atoms' distances from it, Å (and those of their sites in the perfect crystal)": ["4 Si at 2.22 (1.71)", "4 Ta at 2.64 (2.63)"], "largest move of a host atom, Å": 0.59, "swelling of the crystal at a fixed number of sites, Å³, from the stress": 16.1, "Bader charge, e": -2.2, "host atoms' median Bader charges, e": {"Ta": 0.94, "Si": -0.47}}, "search": {"starts": 7, "of which ended in this form": 2, "next lowest ends, in r²SCAN": [{"eV higher, in the large cell": 0.18, "nearest atoms": {"Si": 3, "Ta": 4}, "shortest distance, Å": 2.17}, {"eV higher, in the small cell": 0.56, "nearest atoms": {"Si": 3, "Ta": 4}, "shortest distance, Å": 2.13}, {"eV higher, in the small cell": 0.6, "nearest atoms": {"Si": 4, "Ta": 4}, "shortest distance, Å": 2.2}]}}, {"defect": "P bound to a vacancy on the Ta site", "the added resistivity in the dilute limit, in µΩ·cm per at.%, as a mean over directions": {"r²SCAN": 57.2, "PBEsol": 55.9, "RPBE": 55.3, "LAK": 55.3}, "the methods' range, as % of their mean": 3, "that resistivity along each axis, in r²SCAN": {"a": 73.0, "c": 25.4}, "that resistivity from the small cell, in r²SCAN": {"relaxed": 55.1, "with the host's atoms left on their sites": 54.5, "relaxed, with spin–orbit coupling": 53.6}, "the relaxed defect, in r²SCAN": {"nearest atoms' distances from it, Å (and those of their sites in the perfect crystal)": ["1 Si at 2.31 (2.02)", "2 Si at 2.50 (2.52)", "2 Si at 2.52 (2.44)", "2 Ta at 2.73 (2.79)", "2 Si at 2.84 (2.91)"], "largest move of a host atom, Å": 0.29, "distance from the site's middle, Å": 0.81, "swelling of the crystal at a fixed number of sites, Å³, from the stress": 2.5, "Bader charge, e": -1.02, "host atoms' median Bader charges, e": {"Ta": 0.94, "Si": -0.47}}, "search": {"starts": 2, "of which ended in this form": 2}}, {"defect": "P on the Si site", "the added resistivity in the dilute limit, in µΩ·cm per at.%, as a mean over directions": {"r²SCAN": 4.33, "PBEsol": 4.3, "RPBE": 4.44, "LAK": 4.44}, "the methods' range, as % of their mean": 3, "that resistivity along each axis, in r²SCAN": {"a": 4.87, "c": 3.24}, "that resistivity from the small cell, in r²SCAN": {"relaxed": 4.25, "with the host's atoms left on their sites": 3.95, "relaxed, with spin–orbit coupling": 4.66}, "the relaxed defect, in r²SCAN": {"nearest atoms' distances from it, Å (and those of their sites in the perfect crystal)": ["2 Ta at 2.56 (2.61)", "2 Si at 2.58 (2.54)", "1 Si at 2.63 (2.59)", "2 Ta at 2.68 (2.71)", "1 Ta at 2.83 (2.86)", "2 Si at 2.89 (2.84)", "2 Si at 3.15 (3.13)"], "largest move of a host atom, Å": 0.05, "swelling of the crystal at a fixed number of sites, Å³, from the stress": -1.2, "Bader charge, e": -1.05, "host atoms' median Bader charges, e": {"Ta": 0.94, "Si": -0.47}}, "search": {"starts": 2, "of which ended in this form": 2}}], "where it sits": {"about": "Each place's energy over the lowest one's, in eV, with any host atom that it replaces returned to the crystal. Vibrations are left out, and this doesn't say how much dissolves. The energies depend on the host's chemical potentials, and are given at the two outer bounds, where one of its own point defects costs nothing. A compound that forms a second phase first can stop an eV or more short of either. A functional is left out if those defects lack it, or if in it they would form by themselves. A place that is lowest at both bounds is lowest at any composition, and otherwise these don't settle it. From the small cell to the large one, the difference between the host's two chemical potentials moves in r²SCAN by about 0.3 eV at the bound that is rich in Si, so these energies may not have converged.", "at the bound that is rich in Ta": {"between the sites": {"r²SCAN": 5.1, "PBEsol": 5.21, "RPBE": 4.98}, "bound to a vacancy on the Ta site": {"r²SCAN": 6.51, "PBEsol": 6.2, "RPBE": 5.81}, "on the Si site": {"r²SCAN": 0.0, "PBEsol": 0.0, "RPBE": 0.0}}, "at the bound that is rich in Si": {"between the sites": {"r²SCAN": 3.03, "PBEsol": 3.16, "RPBE": 3.1}, "bound to a vacancy on the Ta site": {"PBEsol": 0.0}, "on the Si site": {"r²SCAN": 0.0, "PBEsol": 0.02, "RPBE": 0.0}}, "halfway between those": {"between the sites": {"r²SCAN": 4.07, "PBEsol": 4.18, "RPBE": 4.04}, "bound to a vacancy on the Ta site": {"r²SCAN": 3.39, "PBEsol": 3.09, "RPBE": 2.99}, "on the Si site": {"r²SCAN": 0.0, "PBEsol": 0.0, "RPBE": 0.0}}}, "series": ["The resistivity of P between the sites in conductors for wiring", "The resistivity of foreign atoms between the sites of TaSi2", "The resistivity of P in place of an atom in conductors for wiring", "The resistivity of foreign atoms on the Ta site of TaSi2", "The resistivity of foreign atoms on the Si site of TaSi2"], "structures, in r²SCAN": {"crystal": {"primitive vectors, Å": [[4.7755, 0.0, 0.0], [-2.3878, 4.1357, 0.0], [0.0, 0.0, 6.5604]], "atoms, Å": ["Ta -1.1939 2.0679 1.0934", "Ta 1.1939 2.0679 5.467", "Ta 2.3878 0 3.2802", "Si 2.3878 2.8239 3.2802", "Si -1.2517 3.4798 5.467", "Si 1.2517 3.4798 1.0934", "Si 0 1.3119 3.2802", "Si 3.6394 0.6559 5.467", "Si 1.1361 0.6559 1.0934"], "supercell, in primitive vectors": [[3, 0, 0], [0, 3, 0], [0, 0, 3]]}, "P between the sites": {"place in the crystal, Å": [0.0, 0.0, 0.0], "nearest atoms, from there": ["P 0 0 0", "Si 1.313 1.134 1.392", "Si 1.313 -1.134 -1.392", "Si -1.313 1.134 -1.392", "Si -1.313 -1.134 1.392", "Ta -1.175 2.088 1.116", "Ta 1.175 2.088 -1.116", "Ta 1.175 -2.088 1.116", "Ta -1.175 -2.088 -1.116", "Si -0.065 1.324 3.362", "Si 0.065 1.324 -3.362", "Si 0.065 -1.324 3.362", "Si -0.065 -1.324 -3.362", "Si 3.633 0.655 -1.099", "Si 3.633 -0.655 1.099", "Si -3.633 0.655 1.099", "Si -3.633 -0.655 -1.099", "Si 1.261 3.581 1.071", "Si -1.261 3.581 -1.071", "Si -1.261 -3.581 1.071", "Si 1.261 -3.581 -1.071", "Ta 2.399 -0.024 3.319", "Ta 2.399 0.024 -3.319", "Ta -2.399 0.024 3.319", "Ta -2.399 -0.024 -3.319"]}, "P bound to a vacancy on the Ta site": {"place in the crystal, Å": [-1.194, 2.068, 1.093], "nearest atoms, from there": ["P 0.7 0.404 0", "Si -1.156 0.624 2.142", "Si -0.038 -1.313 -2.142", "Si 1.119 -0.761 2.174", "Si -0.099 1.349 -2.174", "Si -2.305 1.385 -0.021", "Si 0.046 -2.689 0.021", "Si -2.41 -1.391 0", "Si 2.384 -1.466 -0.009", "Si -0.078 2.798 0.009", "Si 2.697 1.557 0", "Ta 2.358 0.039 -2.136", "Ta 1.213 2.023 2.136", "Ta -1.199 -2.086 2.224", "Ta -2.406 0.005 -2.224", "Si -1.188 3.356 2.193", "Si 2.312 -2.707 -2.193", "Si -2.354 2.737 -2.198", "Si 1.194 -3.407 2.198", "Si -3.574 -0.767 2.186", "Si -2.451 -2.712 -2.186", "Si 3.62 0.733 2.208", "Si 2.445 2.769 -2.208", "Si -0.062 1.403 4.353", "Si 1.184 -0.755 -4.353", "Si 0.052 -1.423 4.4", "Si -1.206 0.757 -4.4"]}, "P on the Si site": {"place in the crystal, Å": [2.388, 2.824, 3.28], "nearest atoms, from there": ["P 0 0.032 0", "Ta -1.173 -0.747 2.138", "Ta 1.173 -0.747 -2.138", "Si -1.158 0.669 -2.221", "Si 1.158 0.669 2.221", "Si 0 2.66 0", "Ta -2.364 1.297 0.002", "Ta 2.364 1.297 -0.002", "Ta 0 -2.798 0", "Si -2.421 -1.538 -0.005", "Si 2.421 -1.538 0.005", "Si -1.139 1.98 2.194", "Si 1.139 1.98 -2.194", "Si 1.263 -2.178 2.191", "Si -1.263 -2.178 -2.191", "Ta -1.197 3.375 -2.184", "Ta 1.197 3.375 2.184", "Ta -3.581 -0.754 -2.189", "Ta 3.581 -0.754 2.189", "Si -3.639 0.657 2.18", "Si 3.639 0.657 -2.18", "Si -1.249 -3.481 2.181", "Si 1.249 -3.481 -2.181", "Si -1.139 0.646 4.366", "Si 1.139 0.646 -4.366", "Ta -1.195 -0.758 -4.374", "Ta 1.195 -0.758 4.374"]}}, "run_times": ["r²SCAN relaxation of the perfect crystal in our DFT code (9 atoms): 12 s on 8 vCPUs (AMD EPYC).", "r²SCAN relaxations from several starts, without symmetry, in our DFT code, 3 runs (72 to 73 atoms): 1,178 to 6,012 s each on 16 vCPUs (Intel Xeon, Intel Xeon 6975P-C).", "r²SCAN relaxation in our DFT code (244 atoms): 712 s on 16 vCPUs (Intel Xeon 6975P-C).", "r²SCAN relaxation in our DFT code, in which at least one calculation stopped for want of memory, 3 runs: 351 to 670 s each on 16 vCPUs (AMD EPYC, Intel Xeon).", "r²SCAN relaxation in our DFT code, 3 runs (243 to 244 atoms): 31 to 40 s each on one H100.", "r²SCAN search for lower electronic states in our DFT code, 3 runs (72 to 73 atoms): 392 to 623 s each on 16 vCPUs (AMD EPYC, Intel Xeon, Intel Xeon 6975P-C).", "PBEsol stresses of the perfect crystal, for its volume, in our DFT code (9 atoms): 28 s on 8 vCPUs (AMD EPYC).", "PBEsol search for lower electronic states in our DFT code, 3 runs (72 to 73 atoms): 151 to 331 s each on 16 vCPUs (AMD EPYC 9R45, Intel Xeon, Intel Xeon 6975P-C).", "RPBE stresses of the perfect crystal, for its volume, in our DFT code (9 atoms): 27 s on 8 vCPUs (AMD EPYC).", "RPBE search for lower electronic states in our DFT code, 3 runs (72 to 73 atoms): 372 to 558 s each on 16 vCPUs (Intel Xeon, Intel Xeon Platinum 8375C).", "r²SCAN residual resistivity in our DFT code, 8 runs (72 to 244 atoms): 237 to 2,227 s each on 16 vCPUs (AMD EPYC, AMD EPYC 9755, Intel Xeon, Intel Xeon 6975P-C).", "PBEsol residual resistivity in our DFT code, 3 runs (243 to 244 atoms): 513 to 737 s each on 16 vCPUs (AMD EPYC, Intel Xeon 6975P-C).", "RPBE residual resistivity in our DFT code, 3 runs (243 to 244 atoms): 689 to 1,221 s each on 16 vCPUs (AMD EPYC, AMD EPYC 9755, Intel Xeon 6975P-C).", "LAK stresses of the perfect crystal, for its volume, in our DFT code (9 atoms): 35 s on 8 vCPUs (AMD EPYC).", "LAK residual resistivity in our DFT code (244 atoms): 796 s on 16 vCPUs (Intel Xeon 6975P-C).", "r²SCAN+SOC residual resistivity in our DFT code (73 atoms): 1,532 s on 16 vCPUs (AMD EPYC 9755).", "r²SCAN single point on the perfect supercell in our DFT code, 2 runs (72 to 243 atoms): 21 to 67 s each on 16 vCPUs (AMD EPYC).", "PBEsol single point on the perfect supercell in our DFT code (243 atoms): 89 s on 16 vCPUs (AMD EPYC).", "RPBE single point on the perfect supercell in our DFT code (243 atoms): 66 s on 16 vCPUs (AMD EPYC).", "r²SCAN stresses of the perfect crystal, for its volume, in our DFT code (9 atoms): 31 s on 8 vCPUs (AMD EPYC).", "LAK residual resistivity in our DFT code, in which at least one calculation stopped for want of memory, 2 runs: 377 to 453 s each on 16 vCPUs (Intel Xeon 6975P-C).", "LAK residual resistivity in our DFT code, 2 runs (243 atoms): 42 to 46 s each on one H100.", "r²SCAN+SOC residual resistivity in our DFT code, in which at least one calculation stopped for want of memory, 2 runs: 95 to 294 s each on 16 vCPUs (AMD EPYC, Intel Xeon).", "r²SCAN+SOC residual resistivity in our DFT code, 2 runs (72 atoms): 45 to 48 s each on one H100."]}